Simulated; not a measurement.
{"formula": "Ca2YSnN", "space_group": "P4/mmm", "property": "Bader charges", "method": {"name": "r²SCAN, with Bader's analysis of the density", "program": "our DFT code", "known_error": "In our tests on over 100 crystals, our DFT code's and VASP's mean charges of an element differed by 0.01 e in the median, and by about 0.3 e at most, in perchlorates, where our DFT code's match a calculation with all the electrons."}, "notes": ["A Bader charge is not an oxidation state: in a salt it's usually smaller, and in an alloy it also counts how the atoms share the space.", "Our own script averages the atoms' charges, and gives any maximum of the density on a bond between two like atoms of a non-metal or metalloid to those atoms.", "Electrons between the atoms, as in an electride, count as an atom's unless the density has a maximum there.", "The values leave out spin–orbit coupling."], "values": {"mean_charges_e": {"Ca": 1.35, "Y": 1.71, "Sn": -2.37, "N": -2.03}, "mean_basin_volumes_Å3": {"Ca": 13.9, "Y": 17.3, "Sn": 49.6, "N": 18.2}}, "structure": {"cell": {"a": 4.84, "c": 4.815}, "sites": [["Ca", "2e", 0, 0.5, 0.5], ["Y", "1a", 0, 0, 0], ["Sn", "1c", 0.5, 0.5, 0], ["N", "1b", 0, 0, 0.5]], "relaxed_in": "r²SCAN", "starting_structure": "a calculated one from the Alexandria database"}, "ground_state": {"method": "r²SCAN", "program": "our DFT code", "energy_above_hull_meV_per_atom": 64, "magnetic_order": "none"}, "run_times": {"this_property": ["Our DFT code, r²SCAN single point with Bader charges (5 atoms, 700 k-points): 10 s on 4 vCPUs (AMD EPYC)."]}}